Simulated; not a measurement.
{"material": "amorphous SiO₂/largely crystalline HfO₂ with an oxide layer of 75% In and 25% Ca", "family": "dipole layers between amorphous silica and largely crystalline hafnia", "design": {"dopant": "Ca", "codopant": "In", "share": 75}, "added_cations_1e14_per_cm2": {"Ca": 1.81, "In": 5.44}, "method": "Learned potentials made this structure. NEP89 quenched the two films, and PET-MAD relaxed them, and then, with every mass set to 25 u, melted the middle of the stack at 5000 K, held it at 3200 K for 4.5 ps, cooled it to 1400 K in 9 ps and then to 100 K, and relaxed it. r²SCAN at 500 eV (PAW, Γ point, dipole correction) then relaxed it for up to 12 steps, towards 0.12 eV/Å. Atoms tagged 0 stayed where the potentials put them, and those tagged 2 moved as one body. The undoped stacks' and crystalline oxides' values were calculated beforehand in the DFT code, with the same PAW files. A threshold shift is the vacuum step of a blank, which is the same stack with a layer of HfO₂, less this stack's.", "check_against_measurements": "This method missed its check: for six elements, differences between mean shifts were 0.32 V off, where 0.25 was allowed and predicting no change gives 0.44. That supports a large change's direction, and not its size. The other quantities are unchecked. No measured shift was compared for Ca. No measured shift was compared for In.", "limits": "There is no silicon channel, gate metal or fixed charge, and the layer was put at the interface by hand. The potentials have no explicit long-range electrostatics. PET-MAD's energies favour large dipoles more than r²SCAN's do, so it probably exaggerates differences between layers. The slab's free faces can set its gap. The melt's height is fixed by an assumed volume for each oxide, which the added thickness mostly repeats.", "note": "This is one small glass. Its step scatters from glass to glass by 0.6 to 1.2 V, depending on the layer, so only the mean of many is a prediction. A state's shares are as the DFT code divides it among the atoms, and another division would give other shares.", "zero_of_the_shifts": "The blank only adds HfO₂ to HfO₂, which should shift nothing, yet its vacuum step lies 0.26 ± 0.05 V from that of the stack with no layer, for an unknown cause. So the zero of these shifts is unsure by about that much, and those from the blank were mostly more negative than the measured ones.", "threshold_shift_of_all_cells_V": {"mean": -0.485, "standard_error": 0.079, "cells": 127, "mean_from_the_stack_with_no_layer": -0.219}, "r2SCAN": {"vacuum_step_hafnia_less_silica_eV": -1.718, "slab_gap_eV": 3.188, "highest_filled_state_shares": {"O": 0.94, "Si": 0.03, "Hf": 0.0, "In": 0.04, "Ca": 0.0}, "lowest_empty_state_shares": {"O": 0.57, "Si": 0.04, "Hf": 0.03, "In": 0.34, "Ca": 0.01}, "threshold_shift_V": 0.944, "largest_force_left_eV_per_angstrom": 0.096, "dopants": {"Ca": {"effective_coordination_number": 5.37, "oxygen_bond_angstrom": 2.445, "share_of_its_oxygens_on_Si": 0.55, "share_of_its_oxygens_on_Hf": 0.45}, "In": {"effective_coordination_number": 4.5, "oxygen_bond_angstrom": 2.103, "share_of_its_oxygens_on_Si": 0.48, "share_of_its_oxygens_on_Hf": 0.56}}, "Si_O_Si_bridges": 41, "oxygens_on_one_Si": 14, "O_O_bonds": 0}, "structure_from_the_learned_potentials": {"cell_angstrom": [10.5, 10.5, 29.0], "elements": "O O O O O O Si O O O O Si O Si O O O O O O Si Si O O O Si O O Si Si O O Si O O O Si Si O O O Si O Si O Si O O O O O Si Si Si O O Si Si O Si O Si O Si O O O Si O O O Si O O O Hf O O O Hf Hf Hf O O O Hf Hf O O O O O O O O O O O Hf O O Hf O Hf O Hf O O Hf Hf O O Hf O O Hf Hf Hf O O O O O Hf Hf Hf O O O O O O Hf O O O Hf Hf O O Hf Hf O O O O O O O O In O O O In In In O Ca O Ca In In", "tags": "1000110101101101010001000110101111010011010010111001100011011011001000101211222212112122121222211111122121122121211221122221211112122112111222121111111111111111111", "positions_angstrom": [[0.472, 6.406, 12.746], [0.661, 9.747, 8.241], [6.392, 0.08, 5.977], [7.056, 6.276, 7.866], [9.227, 1.443, 11.953], [6.609, 4.391, 9.755], [3.548, 4.322, 8.488], [3.707, 0.63, 11.997], [1.014, 5.761, 5.618], [1.9, 9.494, 10.974], [8.376, 7.236, 12.744], [2.032, 4.522, 5.917], [4.609, 6.603, 12.011], [7.226, 9.131, 9.892], [0.21, 8.219, 6.123], [8.731, 2.113, 9.527], [8.786, 9.761, 6.966], [3.701, 5.27, 9.812], [6.623, 9.384, 8.391], [3.448, 2.837, 9.136], [7.683, 5.137, 8.797], [2.988, 9.737, 15.155], [4.848, 4.446, 7.519], [6.923, 8.059, 6.041], [3.56, 4.6, 5.266], [10.243, 6.3, 9.625], [5.102, 4.065, 11.811], [0.083, 6.417, 8.03], [1.54, 10.266, 9.563], [8.781, 2.547, 7.991], [7.39, 7.558, 10.049], [2.56, 4.959, 12.257], [2.423, 10.277, 12.356], [6.511, 0.674, 14.023], [0.452, 0.403, 5.863], [10.478, 3.832, 12.326], [10.4, 6.648, 6.42], [6.131, 1.59, 6.544], [0.872, 5.331, 10.308], [10.338, 8.977, 12.977], [1.228, 3.154, 5.468], [0.946, 5.064, 11.895], [7.602, 1.926, 7.103], [0.953, 1.858, 6.429], [10.174, 7.607, 10.608], [5.069, 4.354, 5.912], [8.853, 5.54, 9.838], [6.248, 9.377, 11.214], [6.326, 1.942, 10.823], [2.431, 1.623, 7.039], [10.278, 2.245, 7.484], [9.123, 2.956, 12.628], [9.388, 0.93, 10.407], [3.51, 1.493, 8.231], [5.62, 2.829, 5.592], [5.017, 1.381, 7.697], [4.982, 7.437, 16.064], [6.479, 3.488, 11.107], [8.871, 6.285, 5.933], [4.008, 5.218, 11.425], [0.475, 0.897, 10.083], [7.275, 6.494, 6.275], [7.778, 3.725, 12.116], [9.868, 7.644, 12.25], [2.263, 4.556, 7.529], [8.531, 4.134, 7.859], [8.567, 10.067, 10.136], [10.399, 9.663, 6.796], [6.222, 5.468, 5.52], [3.064, 0.186, 9.04], [1.419, 0.794, 13.092], [7.186, 9.444, 6.856], [3.854, 8.654, 16.023], [4.062, 10.249, 23.722], [4.096, 6.647, 20.109], [9.391, 7.695, 19.539], [9.299, 2.602, 21.721], [7.559, 7.809, 23.677], [7.565, 10.252, 23.725], [5.81, 3.85, 23.305], [7.537, 0.238, 18.288], [7.561, 1.192, 22.2], [9.745, 4.016, 18.136], [7.681, 1.315, 20.069], [4.06, 2.556, 23.672], [10.495, 8.756, 16.717], [4.065, 6.436, 22.199], [9.312, 0.072, 21.911], [0.519, 6.55, 20.101], [4.059, 5.0, 23.73], [0.735, 8.589, 18.613], [2.305, 2.596, 21.719], [0.565, 4.996, 23.734], [9.307, 7.85, 21.719], [5.814, 0.073, 21.907], [0.366, 4.385, 15.77], [5.823, 1.819, 18.144], [5.698, 4.723, 18.235], [2.395, 2.426, 19.504], [7.509, 6.931, 19.94], [2.38, 6.246, 18.042], [5.814, 9.101, 23.297], [5.808, 2.6, 21.716], [3.81, 4.793, 17.563], [7.56, 5.001, 23.734], [9.206, 2.634, 19.559], [3.647, 0.674, 15.434], [0.555, 2.554, 23.675], [9.309, 3.851, 23.309], [5.652, 7.799, 19.503], [5.813, 5.32, 21.915], [4.128, 1.298, 20.062], [7.562, 6.44, 22.204], [1.897, 3.721, 17.939], [8.808, 9.2, 18.308], [2.316, 9.098, 23.297], [0.566, 6.434, 22.202], [9.474, 2.991, 16.145], [3.861, 3.845, 19.541], [2.321, 7.845, 21.713], [7.554, 2.558, 23.677], [4.069, 7.807, 23.67], [9.313, 5.324, 21.922], [2.311, 7.596, 19.529], [4.061, 1.187, 22.197], [0.569, 5.43, 17.401], [7.622, 3.802, 16.246], [9.069, 9.686, 15.514], [0.523, 1.774, 20.032], [0.57, 7.804, 23.669], [3.903, 3.36, 16.198], [2.313, 5.318, 21.912], [9.313, 9.103, 23.302], [0.648, 7.048, 16.047], [3.708, 8.949, 19.0], [0.563, 10.245, 23.728], [5.752, 3.11, 19.647], [4.465, 0.168, 18.274], [7.628, 3.941, 19.73], [2.31, 0.07, 21.908], [0.561, 1.186, 22.202], [2.311, 3.85, 23.305], [6.091, 9.73, 19.35], [5.814, 7.849, 21.713], [6.055, 7.734, 14.876], [4.095, 6.092, 15.874], [1.466, 9.629, 15.74], [2.699, 1.102, 18.001], [9.282, 6.547, 17.86], [6.207, 10.371, 16.791], [7.696, 5.113, 17.896], [0.372, 1.527, 15.808], [5.716, 7.398, 17.525], [2.884, 9.152, 13.6], [5.671, 0.602, 12.16], [2.253, 2.139, 16.154], [10.24, 0.296, 14.068], [8.865, 1.66, 17.751], [2.199, 6.828, 14.316], [9.074, 2.483, 14.175], [5.85, 2.214, 15.717], [6.532, 7.257, 11.886], [7.052, 9.504, 15.047]]}, "structure_after_r2SCAN": {"cell_angstrom": [10.5, 10.5, 29.0], "elements": "O O O O O O Si O O O O Si O Si O O O O O O Si Si O O O Si O O Si Si O O Si O O O Si Si O O O Si O Si O Si O O O O O Si Si Si O O Si Si O Si O Si O Si O O O Si O O O Si O O O Hf O O O Hf Hf Hf O O O Hf Hf O O O O O O O O O O O Hf O O Hf O Hf O Hf O O Hf Hf O O Hf O O Hf Hf Hf O O O O O Hf Hf Hf O O O O O O Hf O O O Hf Hf O O Hf Hf O O O O O O O O In O O O In In In O Ca O Ca In In", "tags": "1000110101101101010001000110101111010011010010111001100011011011001000101211222212112122121222211111122121122121211221122221211112122112111222121111111111111111111", "positions_angstrom": [[0.377, 6.292, 12.65], [0.661, 9.747, 8.241], [6.392, 0.08, 5.977], [7.056, 6.276, 7.866], [9.184, 1.323, 11.888], [6.541, 4.44, 9.688], [3.548, 4.322, 8.488], [3.658, 0.74, 11.729], [1.014, 5.761, 5.618], [1.915, 9.437, 10.891], [8.37, 7.479, 12.725], [2.032, 4.522, 5.917], [4.456, 6.54, 12.083], [7.17, 9.038, 9.894], [0.21, 8.219, 6.123], [8.726, 2.045, 9.506], [8.786, 9.761, 6.966], [3.669, 5.283, 9.8], [6.623, 9.384, 8.391], [3.448, 2.837, 9.136], [7.683, 5.137, 8.797], [3.081, 9.618, 14.924], [4.848, 4.446, 7.519], [6.923, 8.059, 6.041], [3.56, 4.6, 5.266], [10.241, 6.266, 9.604], [5.051, 4.018, 11.755], [0.083, 6.417, 8.03], [1.547, 10.251, 9.523], [8.781, 2.547, 7.991], [7.223, 7.462, 10.13], [2.479, 4.85, 12.209], [2.473, 10.302, 12.189], [6.54, 0.754, 13.704], [0.452, 0.403, 5.863], [10.401, 3.706, 12.2], [10.4, 6.648, 6.42], [6.131, 1.59, 6.544], [0.845, 5.249, 10.243], [10.553, 8.9, 12.906], [1.228, 3.154, 5.468], [0.864, 4.954, 11.824], [7.602, 1.926, 7.103], [0.953, 1.858, 6.429], [10.177, 7.586, 10.555], [5.069, 4.354, 5.912], [8.839, 5.531, 9.849], [6.196, 9.369, 11.195], [6.236, 1.967, 10.539], [2.431, 1.623, 7.039], [10.278, 2.245, 7.484], [9.02, 2.875, 12.477], [9.365, 0.82, 10.332], [3.51, 1.493, 8.231], [5.62, 2.829, 5.592], [5.017, 1.381, 7.697], [5.119, 7.305, 15.574], [6.391, 3.475, 10.964], [8.871, 6.285, 5.933], [3.935, 5.163, 11.406], [0.462, 0.845, 10.081], [7.275, 6.494, 6.275], [7.697, 3.649, 11.963], [9.898, 7.631, 12.199], [2.263, 4.556, 7.529], [8.531, 4.134, 7.859], [8.551, 9.948, 10.11], [10.399, 9.663, 6.796], [6.222, 5.468, 5.52], [3.064, 0.186, 9.04], [1.526, 0.817, 12.998], [7.186, 9.444, 6.856], [3.883, 8.393, 15.625], [4.128, 10.24, 23.189], [4.193, 6.644, 19.586], [9.504, 7.715, 19.052], [9.364, 2.594, 21.188], [7.624, 7.8, 23.144], [7.63, 10.243, 23.192], [5.875, 3.841, 22.772], [7.606, 0.227, 17.784], [7.627, 1.183, 21.667], [9.838, 4.117, 17.761], [7.697, 1.346, 19.556], [4.126, 2.548, 23.139], [10.536, 8.683, 16.279], [4.13, 6.428, 21.666], [9.377, 0.064, 21.378], [0.616, 6.522, 19.567], [4.125, 4.991, 23.197], [0.83, 8.578, 18.148], [2.37, 2.587, 21.187], [0.63, 4.987, 23.202], [9.372, 7.841, 21.186], [5.879, 0.065, 21.375], [0.428, 4.439, 15.324], [5.902, 1.781, 17.571], [5.751, 4.627, 17.696], [2.44, 2.407, 18.994], [7.591, 6.891, 19.375], [2.527, 6.231, 17.524], [5.88, 9.093, 22.764], [5.873, 2.591, 21.184], [3.872, 4.7, 17.055], [7.625, 4.992, 23.201], [9.246, 2.675, 19.074], [3.854, 0.461, 15.366], [0.62, 2.545, 23.142], [9.374, 3.842, 22.776], [5.723, 7.83, 18.98], [5.879, 5.312, 21.382], [4.207, 1.284, 19.528], [7.627, 6.431, 21.672], [1.96, 3.707, 17.44], [8.939, 9.269, 17.936], [2.381, 9.09, 22.765], [0.631, 6.425, 21.669], [9.541, 3.093, 15.811], [3.931, 3.804, 19.031], [2.386, 7.837, 21.18], [7.62, 2.549, 23.145], [4.134, 7.798, 23.137], [9.378, 5.315, 21.39], [2.425, 7.585, 18.994], [4.127, 1.179, 21.664], [0.677, 5.47, 16.94], [7.748, 4.029, 15.841], [9.085, 9.715, 15.202], [0.562, 1.769, 19.527], [0.636, 7.796, 23.136], [3.965, 3.252, 15.686], [2.379, 5.309, 21.379], [9.378, 9.094, 22.77], [0.842, 7.06, 15.587], [3.83, 8.908, 18.41], [0.628, 10.236, 23.195], [5.82, 3.051, 19.112], [4.52, 0.176, 17.659], [7.658, 3.961, 19.24], [2.375, 0.061, 21.376], [0.626, 1.177, 21.669], [2.376, 3.841, 22.772], [6.159, 9.734, 18.842], [5.88, 7.84, 21.18], [6.07, 7.738, 14.296], [4.314, 5.926, 15.366], [1.56, 9.659, 15.476], [2.701, 1.07, 17.548], [9.404, 6.672, 17.301], [6.314, 10.216, 16.328], [7.708, 5.298, 17.498], [0.401, 1.595, 15.417], [5.954, 7.3, 16.982], [3.032, 9.179, 13.335], [5.603, 0.672, 11.916], [2.331, 2.031, 15.654], [10.259, 0.311, 13.798], [8.88, 1.727, 17.281], [2.409, 6.797, 13.869], [8.877, 2.435, 14.01], [6.085, 2.421, 15.278], [6.406, 7.308, 12.039], [7.136, 9.508, 14.553]]}, "run_times": ["melt and quench of 2 cells with the learned potential PET-MAD, 64 runs (163 atoms): 2,152 to 5,158 s each on 4 vCPUs (AMD EPYC, Intel Xeon).", "r²SCAN relaxation, 127 runs (163 atoms): 127 to 1,056 s each on 16 vCPUs (AMD EPYC, Intel Xeon).", "HSE06 single point, 4 runs (163 atoms): 449 to 488 s each on 16 vCPUs (AMD EPYC)."]}